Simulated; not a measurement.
{"formula": "Pd6Au5Sn", "space_group": "Immm", "property": "relaxed structure and formation energy", "method": {"name": "r²SCAN", "program": "dft", "known_error": "On alloys and other crystals with few anions or none in our tests, it missed measured formation enthalpies by 0.05 eV per atom and volumes by 1.5% on average. Its competing phases and elements may have used any of our builds. Put on one zero, their energies agreed within 0.13 meV per atom in nine of ten, but about one magnetic run in fifty ended in another state."}, "notes": ["A learned potential took the relaxation's first steps, and DFT finished it. No distortion of lower symmetry was looked for, except any that an order of spins or orbitals brings, so the crystal may be unstable against one.", "The values with spin–orbit coupling rest on a further run, with no atom moved. All the others leave it out.", "The hull is built from a list of measured and predicted phases of these elements, in the same method. Most of those were relaxed by a learned potential and then loosely by DFT, which in a few left the potential's cell as it was.", "In our tests the cohesive energies of 22 transition metals missed by 0.4 eV per atom on average, and a compound carries its elements' errors in proportion.", "The states at the Fermi level are averaged over about 0.1 eV.", "A label such as Pd1 counts that element's sites, in the structure's order.", "The formation energy is relative to fcc Pd (ferromagnetic in r²SCAN, unlike the real metal; the moments lower that metal by about 10 meV per Pd atom), fcc Au and grey Sn.", "Our list of phases has no other structure of this formula, so none was compared.", "r²SCAN puts grey tin, the reference for Sn, about 0.1 eV per atom too far below white tin, the metal (against the real difference in Mehl et al., arXiv:2010.07168). So a metal's formation energy can be about 0.1 eV too high for each Sn atom, as our fit to measured intermetallics also finds, with a wide scatter. That changes its energy above the hull only where elemental Sn is a competing phase."], "structure": {"cell": {"a": 4.285, "b": 7.219, "c": 12.727}, "sites": [["Pd", "4g", 0, 0.2649, 0], ["Pd", "8l", 0, 0.2422, 0.3378], ["Au", "2b", 0, 0.5, 0.5], ["Au", "4i", 0, 0, 0.163], ["Au", "4j", 0.5, 0, 0.3225], ["Sn", "2c", 0.5, 0.5, 0]], "relaxed_in": "r²SCAN", "before_relaxation": {"source": "a calculated one from the Alexandria database", "space_group": "Immm", "cell": {"a": 4.319, "b": 7.287, "c": 12.87}, "sites": [["Pd", "4g", 0, 0.2646, 0], ["Pd", "8l", 0, 0.2425, 0.3374], ["Au", "2b", 0, 0.5, 0.5], ["Au", "4i", 0, 0, 0.1631], ["Au", "4j", 0.5, 0, 0.3229], ["Sn", "2c", 0.5, 0.5, 0]]}}, "values": {"formation_energy_eV_per_atom": -0.242, "energy_above_hull_meV_per_atom": 5, "cohesive_energy_eV_per_atom": 3.99, "band_gap_eV": 0.0, "states_at_fermi_level_per_eV_per_atom": 0.25, "unenhanced_sommerfeld_coefficient_mJ_per_K2_per_mol_of_atoms": 0.59, "density_g_per_cm3": 14.7, "volume_Å3_per_atom": 16.4, "magnetic_order": "none", "formation_energy_with_spin_orbit_eV_per_atom": -0.243, "band_gap_with_spin_orbit_eV": 0.0, "states_at_fermi_level_with_spin_orbit_per_eV_per_atom": 0.26, "dimensions_of_bonding": 3, "is_polar": false, "nearest_neighbours_Å": {"Pd–Sn": 2.71, "Pd–Au": 2.76}, "neighbours": {"Pd1": "2 Sn at 2.73 Å, 6 Au (2 at 2.82, 2 at 2.83 and 2 at 2.87 Å) and 4 Pd at 2.98 Å", "Pd2": "1 Sn at 2.71 Å, 7 Au at 2.76 to 2.84 Å and 4 Pd (2 at 2.98 and 2 at 3.10 Å)", "Au1": "8 Pd (4 at 2.78 and 4 at 2.87 Å) and 4 Au at 2.98 Å [cuboctahedron]", "Au2": "8 Pd (2 at 2.82, 2 at 2.83 and 4 at 2.84 Å) and 4 Au (2 at 2.95 and 2 at 2.98 Å) [cuboctahedron]", "Au3": "8 Pd (2 at 2.76, 4 at 2.77 and 2 at 2.83 Å), 2 Au at 2.95 Å and 2 Sn at 3.11 Å [cuboctahedron]", "Sn": "8 Pd (4 at 2.71 and 4 at 2.73 Å) and 4 Au at 3.11 Å [distorted cuboctahedron]"}, "lowest_mixture_of_other_formulas": [{"formula": "Pd5Au2Sn", "space_group": "I4/mmm", "share_of_atoms": 0.6, "formation_energy_eV_per_atom": -0.322, "structure_is_from": "Alexandria"}, {"formula": "Pd3Au8", "space_group": "C2/m", "share_of_atoms": 0.367, "formation_energy_eV_per_atom": -0.099, "structure_is_from": "Alexandria"}, {"formula": "Pd3Sn", "space_group": "Pm-3m", "share_of_atoms": 0.033, "formation_energy_eV_per_atom": -0.5, "structure_is_from": "the Materials Project"}], "energy_above_that_mixture_meV_per_atom": 5}, "notes_on_the_results": {"notes": ["No lower state came from starting with parallel spins."]}, "run_times": {"relaxation_and_ground_state": ["The learned potential PET-MAD, first guess at the structure, which DFT may not use (12 atoms): 9 s on 4 vCPUs (AMD EPYC).", "r²SCAN single point, 4 runs (12 atoms): from 22 s (48 k-points, spin-polarised) to 43 s (192 k-points, spin-polarised, light settings) on 4 vCPUs (Intel Xeon), summing to 2.1 min.", "r²SCAN single point (12 atoms, 480 k-points): 8 s on 16 vCPUs (AMD EPYC).", "r²SCAN relaxation, 2 runs (12 atoms): 25 s (189 k-points, 9 steps) and 27 s (480 k-points, 6 steps) on 16 vCPUs (Intel Xeon).", "r²SCAN single point with band energies (12 atoms, 243 k-points, bands at 193 k-points): 29 s on 16 vCPUs (Intel Xeon).", "r²SCAN single point with density of states (12 atoms, 135 k-points, 1,080-point k-mesh for the density of states): 9 s on 16 vCPUs (AMD EPYC).", "r²SCAN+SOC single point with density of states (12 atoms, 135 k-points, 1,080-point k-mesh for the density of states): 1.8 min on 16 vCPUs (Intel Xeon).", "Together these used 63 vCPU-minutes."]}}